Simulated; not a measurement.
{"formula": "Ba3AgIn3", "space_group": "C2/m", "property": "orbital make-up of the electronic states", "method": {"name": "r²SCAN, with Löwdin's projections of the states", "program": "our DFT code", "known_error": "In our tests on 61 crystals, our DFT code and VASP agreed within 0.05 eV on a centre and 1 point on a share nine times in ten, but another choice of orbitals often changes a share by 10 to 60% of itself, and typically moves a centre by 0.1 eV, or by 0.3 for an early metal's d and 0.7 for a metal's p."}, "notes": ["Our DFT code projects the states on free atoms' orbitals, made orthogonal by Löwdin's method, and our own script averages over energy, so counts and shares are approximate.", "A shell's centre is the mean energy of the middle 80% of its filled states, over all its element's atoms, and its marks are the means around their 10% and 90% points. Its count includes its share of the bonds, so a formally empty shell has one too.", "Energies are from the Fermi level, and states are counted down to −12 eV, or −17 for Ba 5p, In 5s and In 5p. A shell may have gaps between its marks, so its centre is a mean and needn't be a level. Weight in a distant band can pull a mark far out, and the centre too.", "Densities of states are of both spins, and are converged to about 5%, except beside narrow peaks and in dips. Those at the Fermi level are averaged over about 0.1 eV, so beside a steep edge they take in its tail.", "The rest of the states lies in shells that aren't named, such as most elements' outer s, or in no orbital, as between the atoms. Most metals' empty p shells aren't projected on, so their neighbours' counts and shares take in part of that weight.", "The empty d shell of Ba is projected on for the shares, and not for the counts.", "The d shell of Ba is wide enough to take in part of the neighbours' states, so its weight at the Fermi level can be too high.", "These states are calculated without spin–orbit coupling, which would split Ba 5p and In 5p."], "values": {"filled_shells": {"Ba 5p": {"electrons_per_atom": 6.0, "centre_eV": -14.08, "lower_mark_eV": -14.4, "upper_mark_eV": -13.9}, "Ag 4d": {"electrons_per_atom": 9.8, "centre_eV": -4.62, "lower_mark_eV": -5.1, "upper_mark_eV": -4.2}, "In 5s": {"electrons_per_atom": 1.5, "centre_eV": -5.19, "lower_mark_eV": -6.5, "upper_mark_eV": -2.5}, "In 5p": {"electrons_per_atom": 2.8, "centre_eV": -1.34, "lower_mark_eV": -5.7, "upper_mark_eV": -0.2}}, "states_at_the_fermi_level_per_eV_per_atom": 0.98, "mean_states_per_eV_per_atom_in_ranges_from_the_fermi_level": {"−1.5 to 0 eV": 0.71, "−0.3 to 0 eV": 0.94, "0 to 0.3 eV": 0.83, "0 to 1.5 eV": 0.7}, "shares_at_the_fermi_level_percent": {"In 5p": 54, "Ba 5d": 37, "In 5s": 2, "Ag 4d": 1, "the rest": 7}, "states_at_the_fermi_level_per_eV_per_atom_of_its_element": {"Ba 5d": 0.85, "Ag 4d": 0.071, "In 5s": 0.036, "In 5p": 1.22}}, "structure": {"cell": {"a": 12.067, "b": 5.291, "c": 17.013, "beta": 109.3}, "sites": [["Ba", "4i", 0.0249, 0, 0.2645], ["Ba", "4i", 0.1801, 0, 0.5744], ["Ba", "4i", 0.3419, 0, 0.8872], ["Ag", "4i", 0.352, 0, 0.1005], ["In", "4i", 0.0948, 0, 0.9591], ["In", "4i", 0.3224, 0, 0.2635], ["In", "4i", 0.4803, 0, 0.5813]], "relaxed_in": "r²SCAN", "starting_structure": "a calculated one from the Alexandria database"}, "ground_state": {"method": "r²SCAN", "program": "our DFT code", "energy_above_hull_meV_per_atom": 66, "magnetic_order": "none"}, "notes_on_the_results": {"notes": ["Within 1.5 eV of the Fermi level the density of states, per eV and atom and averaged over about 0.1 eV, is highest (0.99) at −0.05 eV. It stays above half of that from −1.28 to +0.62 eV. Within 1.5 eV of the Fermi level it is lowest (0.28) at +0.80 eV."]}, "run_times": {"this_property": ["Our DFT code, r²SCAN single point with density of states, 2 runs (14 atoms, 8×8×8 k-mesh, 14×14×14 k-mesh for the density of states): 4.5 to 6.2 min each on 16 vCPUs (Intel Xeon).", "Of these, the runs added for the analysis of the shells (methods run: r²SCAN) used 72 vCPU-minutes.", "Of these, the runs added for the analysis of the Fermi level (methods run: r²SCAN) used 99 vCPU-minutes.", "A calculation may also rest on runs that weren't added for it."]}}